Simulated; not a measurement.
{"formula": "TlInTe2", "space_group": "I4/mcm", "property": "the gap and the moments in a hybrid functional", "method": {"name": "a hybrid functional, starting from the crystal as relaxed in r²SCAN+rVV10", "program": "dft", "settings": {"hybrid": "B3LYP"}, "run_in": "B3LYP", "as_run": ["The DFT code calculated the crystal as relaxed in r²SCAN+rVV10, with no atom moved, in B3LYP, which has 20% exact exchange at every range, with parameters fitted to molecules."], "in_general": "Bands and any moments are made self-consistent in the hybrid from the ground state's magnetic order, with atoms held and without spin–orbit coupling. The less a crystal screens, the more exact exchange it needs. In our tests against 125 nonmagnetic solids' measured gaps, HSE06 was mostly nearer where PBE0 gave under 5 eV, which averaged 0.5 too wide. PBE0 was nearer above. Beyond 6.5 eV both fell short. The DFT code gives the levels and the moments, and our own scripts find the band edges among them.", "caveats": ["Spin–orbit coupling, which is left out, may narrow this gap. In our tests on 202 insulators with thallium, pooled over methods from PBE and r²SCAN to hybrids and G₀W₀, it took 0.15 eV off the gap in the median, and up to 1.0."]}, "notes": ["The DFT code calculated the crystal as relaxed in r²SCAN+rVV10, with no atom moved, in B3LYP, which has 20% exact exchange at every range, with parameters fitted to molecules."], "structure": {"cell": {"a": 8.525, "c": 7.22}, "sites": [["Tl", "4a", 0, 0, 0.25], ["In", "4b", 0, 0.5, 0.25], ["Te", "8h", 0.1803, 0.6803, 0]], "relaxed_in": "r²SCAN+rVV10", "starting_structure": "a measured one from the Crystallography Open Database"}, "values": {"band_gap_by_B3LYP_in_eV": 1.32}, "notes_on_the_results": {"notes": ["Band gap (B3LYP): 1.32 eV, indirect, from the zone-boundary point k = (1, 0, 0) to a point near k = (0.5, 0.5, 0.26). The least direct gap is 1.54 eV, at a point near k = (1, 0, 0.11). Spin–orbit coupling, which is left out, may narrow this gap. In our tests on 202 insulators with thallium, pooled over methods from PBE and r²SCAN to hybrids and G₀W₀, it took 0.15 eV off the gap in the median, and up to 1.0. r²SCAN+rVV10's own gap is 0.71 eV, and its least direct gap is 0.93 eV. Here k is in the reciprocal axes of the conventional cell."]}, "run_times": {"this_calculation": ["B3LYP single point (8 atoms, 4×4×4 k-mesh): 22 s on 16 vCPUs (AMD EPYC).", "B3LYP single point with band energies (8 atoms, 4×4×4 k-mesh, bands at 4 k-points): 51 s on 16 vCPUs (AMD EPYC).", "Together these used 19 vCPU-minutes."]}}